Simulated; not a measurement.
{"formula": "Sr2Ca2Pd15", "space_group": "R-3m", "property": "plasma frequency and Fermi velocity", "method": {"name": "r²SCAN", "program": "The DFT code and BoltzTraP2 26.3.1", "known_error": "In our tests on 28 metals, its plasma frequencies missed the measured ones by 13% in the median and were mostly too high, most of all in the magnets Fe and FeSn, at 1.7 and 2.6 times the measured."}, "notes": ["BoltzTraP2 interpolated the bands from 3560 irreducible k-points. The sums over the Fermi surface are at 300 K, without spin–orbit coupling. The plasma frequency is Drude's, unscreened. All electrons are taken to have one mean free path λ, which isn't calculated. Correlations that make electrons heavier are left out."], "structure": {"cell": {"a": 9.306, "c": 13.779}, "sites": [["Sr", "6c", 0, 0, 0.3563], ["Ca", "6c", 0, 0, 0.1059], ["Pd", "9d", 0.5, 0, 0.5], ["Pd", "18f", 0.3036, 0, 0], ["Pd", "18h", 0.1644, 0.8356, 0.4885]], "relaxed_in": "r²SCAN", "starting_structure": "a calculated one from the Alexandria database"}, "values": {"plasma_frequency_eV": 2.87, "rms_fermi_velocity_1e5_m_per_s": 2.47, "resistivity_times_mean_free_path_1e-16_ohm_m2": 17.6, "lowest_plasma_frequency_eV": 2.72, "highest_plasma_frequency_eV": 3.16, "resistivity_times_mean_free_path_along_best_axis_1e-16_ohm_m2": 14.9, "resistivity_times_mean_free_path_along_worst_axis_1e-16_ohm_m2": 19.3}, "ground_state": {"method": "r²SCAN", "program": "dft", "energy_above_hull_meV_per_atom": 44, "magnetic_order": "none"}, "notes_on_the_results": {"notes": ["The plasma frequency is 2.72 eV in the ab plane and 3.16 along c, with a root mean square of 2.87. On their own k-mesh, these sums have 0.94 states per eV and atom at the Fermi level.", "The resistivity times λ is 19.3 × 10⁻¹⁶ Ω m² in the ab plane and 14.9 along c, with a harmonic mean of 17.6."]}, "run_times": {"this_property": ["r²SCAN single point with band energies, 19 runs (19 atoms, 175 k-points): from 30 s (bands at 31 k-points) to 3.1 min (bands at 509 k-points) on 16 vCPUs (Intel Xeon), summing to 39 min.", "BoltzTraP2, band interpolation and Boltzmann transport, 5 runs (19 atoms, 10 bands): from 4 s (81 irreducible k-points) to 11 s (1,243 irreducible k-points) on 4 vCPUs (AMD EPYC), summing to 31 s.", "BoltzTraP2, band interpolation and Boltzmann transport (19 atoms, 10 bands, 3,560 irreducible k-points): 45 s on 32 vCPUs (Intel Xeon).", "Together these used 11 vCPU-hours."]}}